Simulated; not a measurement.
{"formula": "AgMg2GaS4", "space_group": "I-42m", "property": "point defect", "of": {"defect": "Mg on Ga's site"}, "method": {"name": "HSE06 supercell at one k-point, with the atoms held where r²SCAN left them after a search in PBEsol, and corrected for its size", "program": "VASP 6.6.1, with our DFT code for the band gap and the permittivities, and pydefect 0.10.1 for the correction", "known_error": "This sort of defect wasn't checked systematically, but donors' levels deeper than 0.1 eV were 0.3 eV from measured ones on average, and anion vacancies' 0.5 eV."}, "notes": ["The remaining notes are on the crystal's structure and ground state.", "r²SCAN puts Cu's and Ag's filled d levels too high, so such a compound's gap is typically 0.6 to 1.1 eV too narrow, and can close."], "caution": "Some of these results are doubtful; see the notes after them.", "structure": {"cell": {"a": 5.737, "c": 10.749}, "sites": [["Ag", "2a", 0, 0, 0], ["Mg", "4d", 0, 0.5, 0.25], ["Ga", "2b", 0, 0, 0.5], ["S", "8i", 0.2285, 0.2285, 0.3763]], "relaxed_in": "r²SCAN", "starting_structure": "a calculated one from the Alexandria database"}, "values": {"stable_charges": null, "transition_levels": null}, "ground_state": {"method": "r²SCAN", "program": "our DFT code", "energy_above_hull_meV_per_atom": 12, "magnetic_order": "none"}, "notes_on_the_results": {"notes": ["Charges from +3 to −1 were calculated, in a supercell of 48 atoms whose images lie 10.5 Å apart. There, at one mean-value k-point, away from Γ, VASP relaxed 15 defect structures with PBEsol, and then, with r²SCAN, the best at each charge that the defect held. A relaxation stops, often at its first step in the second functional, once it is predicted to gain under 4 meV more in the first or 8 meV in the second, and that gain is counted. One that runs out of steps may have up to 50 meV left. The size correction (after Kumagai and Oba) uses a static permittivity of 7.3.", "VASP then ran HSE06 on three of the defect's structures and on the perfect cell, with the atoms held. Those are the states that were stable in r²SCAN or might become so, and the hybrid hasn't tested any other charge. The valence-band top is the perfect cell's highest level, moved by r²SCAN's step from its k-point to the true top, and the gap of 3.3 eV is HSE06's by our DFT code.", "Its levels in HSE06 aren't settled, since not every run finished soundly.", "Counting from the valence-band top, the study from r²SCAN's energies, in the same gap, has (0/−1) not settled.", "These further numbers aren't settled. By HSE06's own states, at +1 and −1, (+1/−1) lies 0.16 eV above the valence-band top."]}, "run_times": {"this_property": ["Our DFT code, r²SCAN single point (8 atoms, 75 k-points): 8 s on 4 vCPUs (Intel Xeon Platinum 8488C).", "Our DFT code, HSE06 single point with band energies (8 atoms, 75 k-points, bands at 1 k-point): 30 s on 16 vCPUs (AMD EPYC).", "Our DFT code, r²SCAN single point with band energies (8 atoms, 5×5×5 k-mesh, bands at 4 k-points): 5 s on 4 vCPUs (Intel Xeon 6975P-C).", "Our DFT code, r²SCAN DFPT Γ-point phonons, permittivity and Born charges with their ground state (8 atoms, 5×5×5 k-mesh, further k-points of its own for the field's response): 43 s on 4 vCPUs (AMD EPYC 9R45).", "pydefect, finite-size charge corrections, 24 runs: 2 to 5 s each on 4 vCPUs, summing to 65 s.", "Its runs, timed or not, include those on the perfect crystal, and the semilocal search for the defect's structures."]}}